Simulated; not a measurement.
{"formula": "Gd4Hf3O12", "space_group": "P-1", "property": "band gap and magnetic moments under pressure", "method": {"name": "r²SCAN, from cells of slightly less and more volume with the shape and atoms relaxed, at 0 K", "program": "dft", "known_error": "In our tests of r²SCAN on nine mostly stiff crystals without moments, the gap's dE/d ln V was on average 1.0 eV from the measured one and its dE/dP 7 meV per GPa, though a soft crystal's error per GPa can be many times that, and those tests say nothing of a magnet's slopes."}, "notes": ["The slopes leave out spin–orbit coupling, which can change them.", "The remaining notes are on the crystal's structure and ground state.", "The gap in r²SCAN is typically 20 to 30% too narrow, by our tests.", "r²SCAN can choose the wrong magnetic order, or give one to a crystal that really has none."], "caution": "Some of these results are doubtful; see the notes after them.", "values": {"gap_slope_with_pressure_meV_per_GPa": 4.0, "gap_slope_with_log_volume_eV": -0.68, "least_direct_gap_slope_with_log_volume_eV": null, "log_moment_slope_with_log_volume": 0.02, "hydrostatic_bulk_modulus_GPa": 169}, "structure": {"cell": {"a": 6.396, "b": 6.508, "c": 12.81, "alpha": 99.17, "beta": 99.05, "gamma": 99.33}, "sites": [["Gd", "2i", 0.1164, 0.1319, 0.4005], ["Gd", "2i", 0.1909, 0.3876, 0.6822], ["Gd", "2i", 0.2071, 0.3903, 0.1811], ["Gd", "2i", 0.3561, 0.6975, 0.9493], ["Hf", "2i", 0.107, 0.1411, 0.9046], ["Hf", "2i", 0.3523, 0.669, 0.4485], ["Hf", "2i", 0.4898, 0.9923, 0.7463], ["O", "2i", 0.0612, 0.8363, 0.9618], ["O", "2i", 0.0661, 0.4095, 0.8435], ["O", "2i", 0.0943, 0.817, 0.4622], ["O", "2i", 0.0987, 0.4374, 0.3442], ["O", "2i", 0.1794, 0.0536, 0.7197], ["O", "2i", 0.1885, 0.0293, 0.2036], ["O", "2i", 0.3118, 0.3964, 0.0249], ["O", "2i", 0.3311, 0.4222, 0.533], ["O", "2i", 0.4197, 0.0736, 0.9034], ["O", "2i", 0.4294, 0.7059, 0.2974], ["O", "2i", 0.4275, 0.6852, 0.7784], ["O", "2i", 0.4832, 0.1213, 0.4099]], "relaxed_in": "r²SCAN", "starting_structure": "a guess, made by putting other elements into another crystal's structure, and relaxing or resizing it with learned potentials"}, "ground_state": {"method": "r²SCAN", "program": "dft", "energy_above_hull_meV_per_atom": 15, "band_gap_eV": 4.55, "band_gap_with_spin_orbit_eV": 4.53, "magnetic_order": "antiferromagnetic", "kind_of_order_is_decided_in_this_method": false}, "notes_on_the_results": {"notes": ["With 2% less and more volume (steps of 0.02 in ln V), and the shape and atoms relaxed, in the same magnetic order, the pressure changes by +3.58 and −3.18 GPa, which is a bulk modulus of 169 GPa. Each 1% of volume changes a by 0.25%, b by 0.34% and c by 0.41%, and the angles too.", "The r²SCAN gap changes by +16 meV when squeezed and by −11 meV when stretched, so dE/d ln V is −0.68 eV and dE/dP is 4.0 meV per GPa.", "The least direct gap changes by +16 meV when squeezed and by −44 meV when stretched. Those make no single slope. The squeezed side alone gives a dE/d ln V of −0.82 eV and the stretched side −2.19, and neither counts as a result.", "The integral of the spin density's size, which is 1.48 μB per atom, changes by −0.04% when squeezed and by +0.04% when stretched, so d ln m/d ln V is 0.02.", "A slope of under 1 eV in the volume is within the method's error, so even its sign is unsure.", "The remaining notes are on the crystal's structure and ground state.", "The crystal lies 15 meV per atom above another structure of this formula, one built by analogy with a form of Y₄Zr₃O₁₂, in space group P-1 too but with its atoms arranged differently.", "The magnetic order is undecided, since the lowest states are too close to rank with confidence."]}, "run_times": {"this_property": ["r²SCAN relaxation in a fixed cell, 11 runs (38 atoms, 100 k-points, spin-polarised): from 4.8 min (4 steps) to 17 min (6 steps) on 16 vCPUs, summing to 1.9 h.", "r²SCAN single point with band energies, 3 runs (38 atoms, 100 k-points, bands at 61 k-points, spin-polarised): 3.7 to 6.3 min each on 16 vCPUs (Intel Xeon), summing to 14 min.", "Together these used 34 vCPU-hours."]}}